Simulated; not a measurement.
{"formula": "Co2Ga2Sn", "space_group": "P-3m1", "property": "magnetic ordering temperature, exchange couplings and magnons", "method": {"name": "r²SCAN linear response, with a classical Monte Carlo", "program": "The DFT code and UppASD 6.0.2"}, "notes": ["The spins are turned slightly, with all the electrons free to relax, and the energy is mapped on E = −Σ J e·e over pairs of unit vectors, so a positive J favours parallel spins.", "The Curie–Weiss temperature is much rougher than an ordering temperature, and can have the wrong sign where couplings compete.", "A coupling's neighbours are the number of such pairs that an atom of its first site has, on average.", "The values leave out spin–orbit coupling.", "The remaining notes are on the crystal's structure and ground state.", "r²SCAN puts the magnetic metals Cr, Fe and Co too low in energy beside many of their compounds, so one that has been made can seem unstable, most of all where that element is among its competing phases. r²SCAN puts grey tin, the reference for Sn, about 0.1 eV per atom too far below white tin, the metal (against the real difference in Mehl et al., arXiv:2010.07168). So a metal's formation energy can be about 0.1 eV too high for each Sn atom, as our fit to measured intermetallics also finds, with a wide scatter. That changes its energy above the hull only where elemental Sn is a competing phase.", "r²SCAN can give a metal moments that are too large, or that the real one lacks, and can choose the wrong order."], "caution": "Some of these results are doubtful; see the notes after them.", "values": {"neel_temperature_K": null, "mean_field_temperature_K": 137, "curie_weiss_temperature_K": -9.2, "model_keeps_the_order": true, "magnon_bandwidth_meV": 251, "fastest_magnon_speed_km_per_s": 70, "mean_spins_with_what_they_induce_μB": {"Co": 0.57}, "chief_couplings": [{"pair": "Co–Co", "distance_Å": 2.8, "neighbours": 2, "spins": "opposed", "J_meV": 4.95}, {"pair": "Co–Co", "distance_Å": 2.8, "neighbours": 1, "spins": "parallel", "J_meV": 1.96}, {"pair": "Co–Co", "distance_Å": 4.2, "neighbours": 6, "spins": "67% opposed", "J_meV": -5.62}, {"pair": "Co–Co", "distance_Å": 4.24, "neighbours": 2, "spins": "opposed", "J_meV": -7.05}, {"pair": "Co–Co", "distance_Å": 4.24, "neighbours": 1, "spins": "parallel", "J_meV": -3.25}, {"pair": "Co–Co", "distance_Å": 4.87, "neighbours": 2, "spins": "parallel", "J_meV": 3.19}, {"pair": "Co–Co", "distance_Å": 5.05, "neighbours": 3, "spins": "parallel", "J_meV": 4.85}, {"pair": "Co–Co", "distance_Å": 6.43, "neighbours": 8, "spins": "opposed", "J_meV": 0.81}, {"pair": "Co–Co", "distance_Å": 6.43, "neighbours": 4, "spins": "parallel", "J_meV": 0.54}, {"pair": "Co–Co", "distance_Å": 6.56, "neighbours": 2, "spins": "opposed", "J_meV": -1.67}, {"pair": "Co–Co", "distance_Å": 6.56, "neighbours": 4, "spins": "half opposed", "J_meV": -0.97}]}, "structure": {"cell": {"a": 4.2, "c": 4.875}, "sites": [["Co", "2d", "1/3", "2/3", 0.143], ["Ga", "2d", "1/3", "2/3", 0.6332], ["Sn", "1a", 0, 0, 0]], "relaxed_in": "r²SCAN", "starting_structure": "a guess, made by putting other elements into a known structure and scaling its cell"}, "ground_state": {"method": "r²SCAN", "program": "dft", "energy_above_hull_meV_per_atom": 126, "magnetic_order": "antiferromagnetic"}, "notes_on_the_results": {"notes": ["The state that began with all its spins parallel has lost its moments, and lies 4.9 meV per spin above this order in r²SCAN, which is far less than parallel spins do in the model. So its spins don't follow the model, and none of these values can be relied on.", "In this calculation it is a metal.", "All of one atom's couplings add up to: Co +41.8 meV. In such a sum each counts as positive where it favours this order. The model fades them out between 12 and 24 Å, and each sum is of the faded ones, though the chief couplings are given whole. Pairs that the crystal's symmetry relates have different couplings in this order, which no Heisenberg model on a rigid lattice would give. One cause may be that the order strains the cell, so that the pairs' lengths differ from those listed by up to 0.03 Å. The couplings are therefore averaged for all but the magnons, and then add up to: Co +35.3 meV. In the model, parallel spins lie 19 meV per spin above this order, with the structure held.", "In the model this order is stable against every small turn, so no spiral, canting or other order lies lower.", "In a classical Monte Carlo (UppASD) it orders at 80 K, against 137 K in mean field. In one direction the order has next to no stiffness, so the Monte Carlo's figure depends much on the shape of the sample that was simulated, and isn't given as a value.", "The magnons are from linear spin-wave theory without anisotropy. The long waves' speed in the slowest direction couldn't be settled. The higher magnons would be broadened by the electrons' spin flips. The model holds these small moments at a fixed size, so its magnons may be far off.", "The response is on a k-mesh of 576 points, with a smearing of 0.1 eV.", "A metal's distant couplings converge slowly. In our test on 142 metals of up to 16 atoms, by the force theorem, a k-mesh 1.5 times as fine, with the couplings faded out by 36 Å, changed the mean-field temperature by a median 1%. It changed those stiffnesses and magnon speeds that we would give as values by a median 3%, and one in ten by over 14%, and it reversed the order's stability against small turns in 9 of the metals.", "The remaining notes are on the crystal's structure and ground state.", "In its magnetic order, a distortion strains the crystal by up to 0.4% and shifts atoms by up to 0.01 Å, which is averaged out in the structure that is given."]}, "run_times": {"this_property": ["r²SCAN single point (10 atoms, 96 k-points, spin-polarised, light settings): 15 s on 4 vCPUs (AMD EPYC).", "r²SCAN single point with exchange couplings (10 atoms, 576 k-points, spin-polarised): 4.2 min on 16 vCPUs (Intel Xeon).", "UppASD, classical Heisenberg Monte Carlo temperature scan with the model's ground state and spin waves (4 spins and 3,116 couplings per cell, supercells of some thousands of spins): 5.2 min on 4 vCPUs (Intel Xeon).", "Together these used 90 vCPU-minutes."]}}